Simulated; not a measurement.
{"formula": "Cr3Fe2Si2", "space_group": "R3m", "property": "band gap", "method": {"name": "HSE06, without phonons or spin–orbit coupling", "program": "dft", "known_error": "In our tests HSE06 closed several narrow gaps, of up to 0.3 eV, and an optical one of 0.75 eV. A zero can also be false where the real crystal has a lower symmetry."}, "notes": ["The remaining notes are on the crystal's structure and ground state.", "r²SCAN puts the magnetic metals Cr, Fe and Co too low in energy beside many of their compounds, so one that has been made can seem unstable, most of all where that element is among its competing phases.", "r²SCAN can give a metal moments that are too large, or that the real one lacks, and can choose the wrong order."], "caution": "Some of these results are doubtful; see the notes after them.", "structure": {"cell": {"a": 3.958, "c": 17.356}, "sites": [["Cr", "3a", 0, 0, 0], ["Cr", "3a", 0, 0, 0.2836], ["Cr", "3a", 0, 0, 0.5717], ["Fe", "3a", 0, 0, 0.1416], ["Fe", "3a", 0, 0, 0.718], ["Si", "3a", 0, 0, 0.4246], ["Si", "3a", 0, 0, 0.8555]], "relaxed_in": "r²SCAN", "starting_structure": "a calculated one from the Open Quantum Materials Database"}, "values": {"band_gap_eV": 0.0}, "ground_state": {"method": "r²SCAN", "program": "dft", "energy_above_hull_meV_per_atom": 134, "band_gap_eV": 0.0, "magnetic_order": "ferrimagnetic"}, "notes_on_the_results": {"notes": ["Neither spin has a gap at the Fermi level in HSE06.", "The moments change markedly in HSE06: one on Cr is 2.44 μB, against 1.40 μB in r²SCAN.", "In a metal a hybrid usually overstates the moments of d electrons, so the larger moment needn't be the right one."]}, "run_times": {"this_property": ["HSE06 single point with band energies (7 atoms, 196 k-points, bands at 7 k-points, spin-polarised): 48 s on 16 vCPUs (AMD EPYC).", "HSE06 single point (7 atoms, 196 k-points, spin-polarised): 26 s on 16 vCPUs (AMD EPYC).", "Together these used 20 vCPU-minutes."]}}